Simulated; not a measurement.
{"formula": "Sr4SeS3", "space_group": "C2/m", "property": "phonon spectrum", "method": {"name": "harmonic phonons by finite displacements in r²SCAN+rVV10", "program": "The DFT code for the forces and phonopy 4.13 for the interpolation, with our own scripts for the force constants and sums", "known_error": "In our tests of r²SCAN on insulators without moments, the highest optical frequency at Γ, without any longitudinal shift, was typically 1.3% from the measured one (91 crystals) and the entropy at 298 K 1.2% (62), with nine in ten within about 6 and 4%, but one soft polar mode was 30% too low."}, "notes": ["The force constants are from frozen waves at 6 distinct wavevectors, on a superlattice that is at least 8 Å across.", "The LO–TO splitting is from Born charges and ε∞ found by perturbation theory with r²SCAN.", "The optical frequencies at Γ are without the shift of the longitudinal modes.", "On a superlattice under 10 Å across the displacements may be off by 5% or more, since it has few of the long waves on which they rest.", "The sums over the modes are given whether or not the crystal survives to each temperature, and leave out anharmonicity and thermal expansion.", "An instability between the calculated wavevectors could be missed, as could a weak one to a uniform strain.", "The Debye temperature is that of a Debye spectrum with the same mean frequency, and can lie far from the usual one, which rests on the sound waves.", "The dispersion's lines are in the reciprocal axes of the conventional cell, and run from Γ up to the wave that doubles the primitive cell. A point with * is interpolated, which is least sure for the lowest branches, and can make a real mode imaginary. At ζ = 0 the longitudinal modes have their shift for that direction. On a superlattice under 10 Å across, a low mode with * can be off by half or more, as one was in our test of HfVGe.", "Wavevectors q are in the reciprocal axes of the conventional cell.", "The remaining notes are on the crystal's structure and ground state.", "The gap in r²SCAN+rVV10 is typically 20 to 30% too narrow, by our tests."], "structure": {"cell": {"a": 14.241, "b": 4.293, "c": 7.44, "beta": 100.04}, "sites": [["Sr", "4i", 0.1255, 0, 0.3804], ["Sr", "4i", 0.3714, 0, 0.129], ["Se", "2a", 0, 0, 0], ["S", "2d", 0, 0.5, 0.5], ["S", "4i", 0.2514, 0, 0.7491]], "relaxed_in": "r²SCAN+rVV10", "starting_structure": "a calculated one from the Materials Project"}, "values": {"has_imaginary_modes": false, "highest_frequency_cm-1": 279, "optical_frequencies_at_gamma_cm-1": [89, 97, 105, 105, 108, 115, 128, 142, 145, 149, 163, 179, 187, 188, 189, 190, 194, 202, 209, 234, 237], "highest_longitudinal_frequency_at_gamma_cm-1": 279, "frequencies_at_zone_boundary_cm-1": {"q = (0, 0, 1/2)": [56, 60, 61, 67, 100, 102, 106, 109, 111, 116, 141, 149, 153, 153, 172, 189, 190, 191, 192, 202, 212, 232, 246, 266], "q = (1, 0, 0)": [69, 70, 74, 74, 81, 82, 103, 106, 107, 113, 125, 142, 154, 161, 179, 188, 189, 190, 192, 195, 210, 232, 253, 274], "q = (1, 0, 1/2)": [72, 73, 78, 79, 79, 87, 89, 95, 123, 134, 137, 143, 145, 155, 169, 188, 192, 192, 194, 195, 220, 236, 237, 262], "q = (1/2, 1/2, 1/2)": [80, 81, 90, 96, 105, 106, 108, 116, 123, 132, 145, 149, 155, 159, 179, 191, 194, 194, 195, 202, 206, 220, 234, 239], "q = (1/2, 1/2, 0)": [88, 94, 95, 102, 105, 108, 109, 120, 122, 135, 143, 150, 151, 157, 163, 191, 195, 199, 202, 207, 207, 222, 227, 241]}, "dispersion_cm-1": {"(ζ, 0, 0)": {"ζ = 0": [0, 0, 0, 89, 97, 105, 105, 108, 115, 132, 142, 145, 149, 167, 179, 187, 188, 190, 194, 202, 209, 234, 234, 279], "ζ = 1/4*": [20, 20, 28, 87, 98, 102, 103, 106, 112, 129, 142, 148, 151, 166, 175, 188, 188, 189, 194, 201, 209, 232, 239, 278], "ζ = 1/2*": [39, 39, 55, 85, 93, 95, 96, 105, 109, 126, 142, 148, 152, 163, 173, 188, 189, 189, 195, 197, 209, 232, 245, 277], "ζ = 3/4*": [56, 56, 80, 82, 85, 86, 88, 106, 107, 124, 132, 142, 153, 161, 177, 188, 189, 189, 194, 195, 209, 232, 251, 275], "ζ = 1": [69, 70, 74, 74, 81, 82, 103, 106, 107, 113, 125, 142, 154, 161, 179, 188, 189, 190, 192, 195, 210, 232, 253, 274]}, "(0, ζ, 0)": {"ζ = 0": [0, 0, 0, 90, 97, 105, 105, 108, 115, 128, 145, 145, 149, 163, 179, 188, 189, 190, 194, 202, 209, 234, 237, 276], "ζ = 1/4*": [52, 66, 90, 101, 101, 105, 106, 111, 112, 136, 142, 151, 151, 157, 163, 187, 192, 196, 202, 208, 211, 222, 224, 267], "ζ = 1/2*": [87, 93, 94, 104, 105, 108, 113, 113, 129, 131, 145, 148, 150, 160, 161, 192, 195, 199, 203, 206, 207, 219, 229, 240], "ζ = 3/4*": [76, 77, 82, 87, 97, 105, 109, 115, 124, 130, 131, 148, 151, 159, 164, 191, 191, 198, 202, 206, 208, 224, 241, 245], "ζ = 1": [69, 70, 74, 74, 81, 82, 103, 106, 107, 113, 125, 142, 154, 161, 179, 188, 189, 190, 192, 195, 210, 232, 253, 274]}, "(0, 0, ζ)": {"ζ = 0": [0, 0, 0, 89, 97, 105, 106, 108, 115, 129, 142, 145, 154, 164, 179, 187, 189, 190, 194, 202, 206, 234, 236, 278], "ζ = 1/8*": [16, 17, 29, 86, 98, 100, 107, 108, 114, 131, 142, 143, 156, 162, 177, 188, 189, 190, 194, 203, 207, 234, 236, 277], "ζ = 1/4*": [31, 33, 58, 79, 90, 100, 106, 109, 112, 135, 140, 142, 156, 161, 173, 188, 189, 190, 193, 203, 209, 234, 238, 273], "ζ = 3/8*": [45, 49, 69, 78, 84, 101, 104, 110, 112, 127, 141, 144, 154, 158, 172, 189, 189, 190, 193, 203, 211, 233, 243, 269], "ζ = 1/2": [56, 60, 61, 67, 100, 102, 106, 109, 111, 116, 141, 149, 153, 153, 172, 189, 190, 191, 192, 202, 212, 232, 246, 266]}}, "density_of_states": {"bin_width_cm-1": 20, "percent_of_modes": [0, 0, 2, 5, 14, 14, 8, 15, 5, 16, 10, 7, 3, 1]}, "mean_frequency_cm-1": 152, "mean_frequency_by_element_cm-1": {"Sr": 122, "Se": 130, "S": 199}, "debye_temperature_of_the_mean_frequency_K": 291, "widest_gap_cm-1": 7, "branch_groups": [{"branches": 15, "range_cm-1": [0, 179], "kinetic_energy_percent": {"Sr": 73, "Se": 19}}, {"branches": 9, "range_cm-1": [186, 279], "kinetic_energy_percent": {"S": 88, "Sr": 11}}], "zero_point_energy_meV_per_atom": 28.2, "vibrational_free_energy_meV_per_atom": {"50 K": 28, "100 K": 24, "200 K": 4, "298 K": -28, "600 K": -167, "1000 K": -411}, "vibrational_entropy_J_per_K_mol_atoms": {"50 K": 3.4, "100 K": 12.0, "200 K": 25.9, "298 K": 35.1, "600 K": 52.1, "1000 K": 64.8}, "isochoric_heat_capacity_J_per_K_mol_atoms": {"50 K": 7.8, "100 K": 16.9, "200 K": 22.4, "298 K": 23.7, "600 K": 24.6, "1000 K": 24.8}, "isochoric_specific_heat_at_298_K_J_per_g_K": 0.361, "mean_on_site_force_constant_N_per_m": {"Sr": 85, "Se": 86, "S": 78}, "rms_displacement_along_one_axis_at_298_K_Å": {"Sr": 0.091, "Se": 0.091, "S": 0.093}, "rms_displacement_along_one_axis_at_0_K_Å": {"Sr": 0.042, "Se": 0.043, "S": 0.054}, "rms_displacement_by_axis_at_298_K_Å": {"Sr": {"a": 0.091, "b": 0.09, "c": 0.092}, "Se": {"a": 0.091, "b": 0.091, "c": 0.09}, "S": {"a": 0.093, "b": 0.092, "c": 0.093}}}, "ground_state": {"method": "r²SCAN+rVV10", "program": "dft", "energy_above_hull_meV_per_atom": 5, "magnetic_order": "none"}, "notes_on_the_results": {"notes": ["The zone's boundary is listed only where a wave doubles the cell. The softest mode there has 62% of its kinetic energy on Sr and 30% on Se, and moves the atoms mostly along b."]}, "run_times": {"this_property": ["r²SCAN+rVV10 single point, 21 runs (8 atoms, 80 k-points): 15 to 29 s each on 4 vCPUs (AMD EPYC), summing to 8.6 min.", "r²SCAN+rVV10 single point, 53 runs (16 atoms, 40 k-points): 7 to 15 s each on 16 vCPUs (AMD EPYC), summing to 11 min.", "r²SCAN DFPT permittivity and Born charges with their ground state (8 atoms, 48 k-points, further k-points of its own for the field's response): 79 s on 4 vCPUs (Intel Xeon Platinum 8488C).", "phonopy, phonon spectrum and thermal properties from given force constants (8 atoms): 2 s on 4 vCPUs (AMD EPYC).", "phonopy, phonon density of states from given force constants (8 atoms): 2 s on 4 vCPUs (AMD EPYC).", "phonopy, phonon dispersion from given force constants (8 atoms): 1 s on 4 vCPUs (AMD EPYC).", "Together these used 3.5 vCPU-hours."]}}